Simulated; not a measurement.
{"material": "amorphous Ga₀.₈Tm₀.₂O₁.₅ on GaN", "family": "amorphous insulators on GaN and silicon carbide", "design": {"channel": "GaN", "host": "Ga", "guest": "Tm", "share": 0.2, "nitrogen": 0}, "what": "band alignment of amorphous Ga₀.₈Tm₀.₂O₁.₅ on GaN(0001)", "method": "The line-up is the mean of 10 stacks in r²SCAN, and the insulator's edges are the median of 6 vibrating cells in dielectric-dependent PBE0. All were quenched with the learned potential PET-MAD. The channel's edges are HSE06's, with spin–orbit coupling. The code is our DFT code, but for the channel's lattice and spin–orbit shift and the permittivity, which are VASP's. The interfaces are abrupt, with no interlayer. A stack has a gap if r²SCAN gives it over 0.3 eV at its one k-point. The others are averaged in, and the barriers are unsound if they are the majority. The optical permittivity is from r²SCAN in VASP.", "check_against_measurements": {"summary": "Barriers for holes were compared with 18 photoemission values from three groups, mostly of simple oxides on GaN. A change of insulator within one group's values was 0.63 eV off, against 1.03 eV for predicting no change, but among the metal oxides alone it was hardly better than predicting no change. Barriers for electrons failed the same check (1.6 eV off, no better than no change), and oxynitrides, the interface's own dipole and the other properties are unchecked.", "properties": {"barrier for holes": {"bar": "missed, with an error in a change of 0.63 eV, where 0.5 was allowed and predicting no change gives 1.03", "least_change_taken_as_resolved": "0.65 eV"}}, "failed": {"barrier for electrons": "an error in a change of 1.63 eV, against a bar of 0.50 and 1.60 for predicting no change"}}, "known_limit": "Against 12 measured cases on GaN and SiC, ten of this method's conduction edges were within about 0.8 eV, as often high as low. MgO's was about 3 eV too low, and that of an oxide of Al and Ti 1.5 eV too high. So a change in the barrier for electrons between insulators was no better than predicting none. Where our DFT code holds a lanthanide's 4f shell in the core, it uses pslibrary's PAW files with an added f projector. That projector was set by agreement with VASP, so a repeat in VASP isn't wholly independent.", "caveats": ["The learned potential treated Tm as Lu. DFT has Tm with its 4f shell in the core, so the edges leave out any 4f levels.", "By our own rule, a cell is partly crystallised if its cations' strongest Bragg peak is over half a perfect crystal's. Glassy ones have 0.15 to 0.4 of it, and some lie between.", "The hybrid's gaps of these glasses can miss those of real films by about 2 eV either way. Silica's is 9.9 eV against a measured 8.9 (Afanas'ev and Stesmans, 2000), and MgO's barriers on GaN are 2.3 eV for holes and 0.1 for electrons, against a measured 1.2 and 2.8 (Supardan and colleagues, 2019)."], "against_photoemission": "This very pair wasn't compared. In the check's Ga₂O₃ on GaN, the insulator's conduction edge over the channel's valence edge is 0.38 eV below one group's measured value, and the barrier for holes is within 0.1 eV of one group's measured value. This design may miss by another amount.", "percent_of_stacks_with_a_gap": 100.0, "channel_gap_ev": 3.154, "values": {"electron_barrier_ev": 0.668, "hole_barrier_ev": 1.08, "insulator_gap_ev": 4.902, "density_g_cm3": 5.876, "optical_permittivity": 3.444}, "standard_errors_of_sampling": {"electron_barrier_ev": 0.144, "hole_barrier_ev": 0.146, "insulator_gap_ev": 0.08, "density_g_cm3": 0.051, "optical_permittivity": 0.03}, "partly_crystallised_but_counted_with_the_rest": {"stacks": "0 of 10", "cells_of_the_glass": "0 of 6"}, "definitions": "The barrier for holes is the channel's valence edge less the insulator's, and that for electrons is the insulator's conduction edge less the channel's. By our own rule, the glass's valence edge passes over one filled level for every 20 anions, which in oxides usually puts it 0.2 to 0.7 eV under the highest, and with nitrogen can put it further. Its conduction edge passes over up to as many empty levels that are spread over fewer than ten atoms.", "run_times": ["r²SCAN and HSE06 on the channel's crystal in our DFT code (4 atoms): 11 s on 16 vCPUs (Intel Xeon).", "melt, quench and vibrations of the glass with PET-MAD, 6 runs (115 atoms): 1,318 to 2,578 s each on 4 vCPUs (AMD EPYC, Intel Xeon).", "r²SCAN relaxation of the glass in our DFT code, 6 runs (115 atoms): 216 to 492 s each on 16 vCPUs (Intel Xeon).", "levels of the glass in our DFT code, once with HSE06 and twice with dielectric-dependent PBE0, 6 runs (115 atoms): 475 to 921 s each on 16 vCPUs (Intel Xeon).", "melt and quench of the insulator on the channel with PET-MAD, 10 runs (302 atoms): 955 to 1,987 s each on 16 vCPUs (AMD EPYC, Intel Xeon).", "r²SCAN relaxation of the stack in our DFT code, 10 runs (392 atoms): 526 to 2,134 s each on 16 vCPUs (Intel Xeon)."]}